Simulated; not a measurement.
{"formula": "Cs4TlAg3F12", "space_group": "Im-3m", "property": "relaxed structure and formation energy", "method": {"name": "r²SCAN", "program": "dft", "known_error": "On oxides and halides in our tests, it missed measured formation enthalpies by 0.07 eV per atom and volumes by 1% on average. Its competing phases and elements may have used any of our builds. Put on one zero, their energies agreed within 0.13 meV per atom in nine of ten, but about one magnetic run in fifty ended in another state."}, "notes": ["A learned potential took the relaxation's first steps, and DFT finished it. No distortion of lower symmetry was looked for, except any that an order of spins or orbitals brings, so the crystal may be unstable against one.", "The values with spin–orbit coupling rest on a further run, with no atom moved. All the others leave it out.", "The hull is built from a list of measured and predicted phases of these elements, in the same method. Most of those were relaxed by a learned potential and then loosely by DFT, which in a few left the potential's cell as it was.", "In our tests the cohesive energies of 22 transition metals missed by 0.4 eV per atom on average, and a compound carries its elements' errors in proportion.", "Without spin–orbit coupling, which lowers free atoms of Tl, Pb, Bi and Po, the cohesive energy is too high.", "The states at the Fermi level are averaged over about 0.1 eV.", "A label such as F1 counts that element's sites, in the structure's order.", "The formation energy is relative to bcc Cs, hcp Tl, fcc Ag and F₂ molecules.", "Our list of phases has no other structure of this formula, so none was compared."], "caution": "Some of these results are doubtful; see the notes after them.", "structure": {"cell": {"a": 8.992}, "sites": [["Cs", "8c", 0.25, 0.25, 0.25], ["Tl", "2a", 0, 0, 0], ["Ag", "6b", 0, 0.5, 0.5], ["F", "12d", 0.25, 0, 0.5], ["F", "12e", 0.2404, 0, 0]], "relaxed_in": "r²SCAN", "before_relaxation": {"source": "a calculated one from the Alexandria database", "space_group": "Im-3m", "cell": {"a": 9.153}, "sites": [["Cs", "8c", 0.25, 0.25, 0.25], ["Tl", "2a", 0, 0, 0], ["Ag", "6b", 0, 0.5, 0.5], ["F", "12d", 0.25, 0, 0.5], ["F", "12e", 0.24, 0, 0]]}}, "values": {"formation_energy_eV_per_atom": -2.197, "energy_above_hull_meV_per_atom": 5, "cohesive_energy_eV_per_atom": 3.4, "band_gap_eV": 0.0, "states_at_fermi_level_per_eV_per_atom": 0.15, "unenhanced_sommerfeld_coefficient_mJ_per_K2_per_mol_of_atoms": 0.36, "density_g_per_cm3": 5.88, "volume_Å3_per_atom": 18.17, "magnetic_order": "none", "formation_energy_with_spin_orbit_eV_per_atom": -2.192, "band_gap_with_spin_orbit_eV": 0.0, "states_at_fermi_level_with_spin_orbit_per_eV_per_atom": 0.15, "dimensions_of_bonding": 3, "is_polar": false, "nearest_neighbours_Å": {"Tl–F": 2.16, "Ag–F": 2.25, "Cs–F": 3.18}, "neighbours": {"Cs": "12 F at 3.18 Å [CsF₁₂ cuboctahedron]", "Tl": "6 F at 2.16 Å [TlF₆ octahedron]", "Ag": "6 F (4 at 2.25 and 2 at 2.33 Å) [AgF₆ octahedron]", "F1": "2 Ag at 2.25 Å (180° apart) and 4 Cs at 3.18 Å", "F2": "1 Tl at 2.16 Å, 1 Ag at 2.33 Å (Tl–F–Ag 180°) and 4 Cs at 3.18 Å"}, "shortest_distances_of_other_pairs_Å": {"Cs–Tl": 3.89, "Cs–Ag": 3.89}, "lowest_mixture_of_other_formulas": [{"formula": "CsAgF3", "space_group": "I4/mcm", "share_of_atoms": 0.5, "formation_energy_eV_per_atom": -2.085, "structure_is_from": "the Materials Project"}, {"formula": "Cs2TlAgF6", "space_group": "Fm-3m", "share_of_atoms": 0.5, "formation_energy_eV_per_atom": -2.319, "structure_is_from": "the Materials Project"}], "energy_above_that_mixture_meV_per_atom": 5}, "notes_on_the_results": {"notes": ["Through its 6 F, Tl shares corners with 6 Ag. Through its 6 F, Ag shares corners with 2 Tl and 4 Ag (Ag–F–Ag 180°). That count leaves out Cs.", "No lower state came from starting with parallel or opposed spins. The first, coarse run had moments, which died in the relaxation.", "Its Fermi level lies about 0.7 eV below a gap of about 1.5 eV, with 2 holes between them for every 20 atoms.", "By the formula's charges, there are holes on its Ag or its anions, which r²SCAN may spread too far. So the real crystal may have moments or a gap, as most other salts with such holes do in our calculations."]}, "run_times": {"relaxation_and_ground_state": ["The learned potential PET-MAD, first guess at the structure, which DFT may not use (20 atoms): 12 s on 4 vCPUs (AMD EPYC).", "r²SCAN single point, 7 runs (20 atoms): from 12 s to 42 s (both of those: 5×5×5 k-mesh, spin-polarised, light settings) on 4 vCPUs (Intel Xeon), summing to 2.8 min.", "r²SCAN single point, 6 runs (spin-polarised, light settings): from 13 s to 26 s (both of those: 40 atoms, 54 k-points) on 16 vCPUs (Intel Xeon), summing to 2.2 min.", "r²SCAN relaxation, 2 runs (20 atoms, 5×5×5 k-mesh, spin-polarised, 4 steps): 11 to 13 s each on 16 vCPUs (Intel Xeon).", "r²SCAN single point with band energies (20 atoms, 5×5×5 k-mesh, bands at 47 k-points): 10 s on 16 vCPUs (Intel Xeon).", "r²SCAN single point with density of states (20 atoms, 4×4×4 k-mesh, 8×8×8 k-mesh for the density of states): 12 s on 16 vCPUs (Intel Xeon).", "r²SCAN+SOC single point with density of states (20 atoms, 4×4×4 k-mesh, 8×8×8 k-mesh for the density of states): 45 s on 16 vCPUs (Intel Xeon).", "Together these used 71 vCPU-minutes."]}}